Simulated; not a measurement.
{"formula": "Bi2O2Se", "space_group": "C2/c", "property": "point defect", "of": {"defect": "interstitial O"}, "method": {"name": "HSE06 supercell at one k-point, with the atoms held where r²SCAN+rVV10 left them after a search in PBEsol, and corrected for its size", "program": "VASP 6.6.1, with our DFT code for the band gap and the permittivities, and pydefect 0.10.1 for the correction"}, "notes": ["Charges from +2 to −2 were calculated, in a supercell of 50 atoms whose images lie 9.7 Å apart. There, at one mean-value k-point, away from Γ, VASP relaxed 16 defect structures with PBEsol, and then, with r²SCAN+rVV10, the best at each charge that the defect held. A relaxation stops, often at its first step in the second functional, once it is predicted to gain under 4 meV more in the first or 8 meV in the second, and that gain is counted. One that runs out of steps may have up to 50 meV left. The size correction (after Kumagai and Oba) uses a static permittivity of 26 to 99 by axis.", "Only its likeliest places were calculated, so a lower one may have been missed. Only the nearest neighbours are listed, so longer bonds may be left out.", "The remaining notes are on the crystal's structure and ground state.", "Without spin–orbit coupling, the gap in r²SCAN+rVV10 of a compound of Pb, Bi or Po can be far wider than the real one, as it is in PbTe and Bi₂Te₃.", "With spin–orbit coupling a gap in r²SCAN+rVV10 is usually too narrow, so it needn't be nearer the real one than the gap without."], "caution": "Some of these results are doubtful; see the notes after them.", "structure": {"cell": {"a": 9.985, "b": 6.789, "c": 6.963, "beta": 123.51}, "sites": [["Bi", "8f", 0.1355, 0.1845, 0.1679], ["O", "8f", 0.1146, 0.0965, 0.4808], ["Se", "4e", 0, 0.576, 0.25]], "relaxed_in": "r²SCAN+rVV10", "starting_structure": "a calculated one from the Alexandria database"}, "values": {"host_band_gap_eV": 1.61, "stable_charges": [2, 0, -2], "transition_levels": [{"charges": "+2/0", "above_valence_band_eV": 0.73, "below_conduction_band_eV": 0.89}, {"charges": "0/-2", "above_valence_band_eV": 1.25, "below_conduction_band_eV": 0.36}]}, "ground_state": {"method": "r²SCAN+rVV10", "program": "our DFT code", "energy_above_hull_meV_per_atom": 127, "magnetic_order": "none"}, "repeats": [{"of": "the study of a defect in HSE06", "report": ["Our DFT code repeated one HSE06 run for each charge that counts, on the structure that was picked from VASP's runs, with its own PAW files. Counting from the valence-band top, it has (+2/0) at 0.72 eV (0.73 eV); (0/−2) at 1.23 eV (1.25 eV). VASP's values are in brackets. The gap, the step from the supercell's k-point to the true valence-band top and the permittivity weren't repeated. Our DFT code's orbitals weren't examined, so VASP's runs decide which states count."], "run_times": {"this_calculation": ["Our DFT code, HSE06 single point, 6 runs (1 k-point): from 45 s (51 atoms, charged cell) to 3.8 min (51 atoms, spin-polarised, charged cell) on 16 vCPUs (Intel Xeon), summing to 11 min.", "pydefect, finite-size charge corrections, 4 runs: 2 to 3 s each on 4 vCPUs (AMD EPYC), summing to 10 s.", "Our DFT code, r²SCAN+rVV10 single point with band energies (10 atoms, 100 k-points, bands at 26 k-points): 17 s on 4 vCPUs (Intel Xeon).", "Together these used 2.9 vCPU-hours."]}}], "notes_on_the_results": {"notes": ["VASP then ran HSE06 on five of the defect's structures and on the perfect cell, with the atoms held. Those are the states that were stable in r²SCAN or might become so, and the hybrid hasn't tested any other charge. The valence-band top is the perfect cell's highest level, moved by r²SCAN's step from its k-point to the true top, and the gap of 1.6 eV is HSE06's by our DFT code. These values leave out spin–orbit coupling, which narrows the ground state's gap by 0.18 eV.", "As the Fermi level rises through the gap, the defect's charge goes from +2 to 0, then −2. (+2/0) lies 0.73 eV above the valence-band top and 0.89 eV below the conduction-band bottom. It takes more than one electron at once (negative U), and there the charge +1 lies 0.37 eV higher. (0/−2) lies 1.25 eV above the valence-band top and 0.36 eV below the conduction-band bottom. It takes more than one electron at once (negative U), and there the charge −1 lies 0.47 eV higher.", "Counting from the valence-band top, the study from r²SCAN+rVV10's energies, in the same gap, has (+2/0) at 0.62 eV; (0/−2) at 1.14 eV.", "At a charge of −2, it has 3 Bi at 2.15 to 2.36 Å and 1 O at 2.55 Å, and one Se atom has moved 0.9 Å away from it. At a charge of 0, it has 1 Se at 1.81 Å. At a charge of +2, it has 1 Se at 1.84 Å, and one Se atom has moved 0.9 Å away from it.", "At a charge of +2 at least one starting structure didn't settle, or rearranged the whole cell, and is left out. Not every starting structure settled in the search for a distortion that traps a hole at a charge of −2, so a lower state at a charge of −1 may have been missed.", "The remaining notes are on the crystal's structure and ground state.", "The crystal lies 127 meV per atom above another structure of this formula, one from the Materials Project in space group I4/mmm."], "on_the_method": {"known_error": "This sort of defect wasn't checked systematically, but donors' levels deeper than 0.1 eV were 0.3 eV from measured ones on average, and anion vacancies' 0.5 eV."}}, "run_times": {"this_property": ["Our DFT code, r²SCAN single point, 2 runs (10 atoms): 6 s (48 k-points) and 16 s (6×6×6 k-mesh) on 4 vCPUs (AMD EPYC).", "Our DFT code, r²SCAN single point with band energies, 3 runs (10 atoms, 48 k-points): from 7 s (bands at 48 k-points) to 12 s (bands at 98 k-points) on 4 vCPUs (AMD EPYC), summing to 26 s.", "Our DFT code, HSE06 single point with band energies (10 atoms, 80 k-points, bands at 8 k-points): 2.4 min on 16 vCPUs (AMD EPYC).", "Our DFT code, r²SCAN single point with band energies (10 atoms, 100 k-points, bands at 4 k-points): 19 s on 4 vCPUs (AMD EPYC).", "Our DFT code, r²SCAN DFPT Γ-point phonons, permittivity and Born charges with their ground state (10 atoms, 80 k-points, further k-points of its own for the field's response): 72 s on 16 vCPUs (AMD EPYC).", "pydefect, finite-size charge corrections, 19 runs: 2 to 3 s each on 4 vCPUs, summing to 40 s.", "Its runs, timed or not, include those on the perfect crystal, and the semilocal search for the defect's structures."]}}